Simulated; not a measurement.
{"formula": "YAuSnTe3", "space_group": "P2_1/m", "property": "spin–orbit splittings at the band edges", "method": {"name": "r²SCAN with spin–orbit coupling", "program": "dft", "known_error": "In our tests on 11 semiconductors with no atom heavier than tellurium, r²SCAN's split-off energies were typically 5% under the measured ones (in Carrier and Wei, arXiv:cond-mat/0403409), while its gaps are usually too narrow, and its spin splittings have had only one test against measurement (Sakano et al., arXiv:1205.3005)."}, "notes": ["The bands, and so the gap, were made self-consistent with spin–orbit coupling, with no atom moved.", "The crystal has an inversion, which with time reversal keeps every level twofold, so no band's spins are split.", "Coordinates of k are in the reciprocal axes of the conventional cell.", "The remaining notes are on the crystal's structure and ground state.", "Without spin–orbit coupling, a narrow gap in r²SCAN+rVV10 of a compound of Sb, Te, Hg or Tl can be too wide as well as too narrow."], "structure": {"cell": {"a": 8.515, "b": 4.255, "c": 10.129, "beta": 104.88}, "sites": [["Y", "2e", 0.1879, 0.25, 0.1777], ["Au", "2e", 0.5863, 0.25, 0.592], ["Sn", "2e", 0.7187, 0.25, 0.2726], ["Te", "2e", 0.0806, 0.25, 0.8577], ["Te", "2e", 0.2238, 0.25, 0.4838], ["Te", "2e", 0.567, 0.25, 0.8578]], "relaxed_in": "r²SCAN+rVV10", "starting_structure": "a calculated one from the Alexandria database"}, "values": {"r²SCAN_gap_without_the_coupling_eV": 0.72, "r²SCAN_gap_with_the_coupling_eV": 0.66, "valence_top_at": "near k = (0.25, 0.08, −0.33)", "conduction_bottom_at": "near k = (0.27, 0.4, 0.31)", "valence_spin_splitting_meV": 0, "valence_spin_splitting_coefficient_α_eV_Å": 0, "conduction_spin_splitting_meV": 0, "conduction_spin_splitting_coefficient_α_eV_Å": 0}, "ground_state": {"method": "r²SCAN+rVV10", "program": "dft", "energy_above_hull_meV_per_atom": 74, "magnetic_order": "none"}, "notes_on_the_results": {"notes": ["Without the coupling, neither edge is a threefold level that lies clear of the other bands, so no split-off energy is given."]}, "run_times": {"this_property": ["r²SCAN single point, 2 runs (12 atoms): 13 s (30 k-points) and 35 s (120 k-points) on 4 vCPUs (Intel Xeon).", "r²SCAN single point with band energies, 2 runs (12 atoms, 60 k-points): 10 s (bands at 69 k-points) and 14 s (bands at 121 k-points) on 16 vCPUs (AMD EPYC).", "r²SCAN single point with band energies, 2 runs (12 atoms, 60 k-points): 32 s (bands at 10 k-points) and 34 s (bands at 25 k-points) on 4 vCPUs (Intel Xeon).", "r²SCAN+SOC single point with band energies (12 atoms, 48 k-points, with a search for the band edges over many further k-points): 13 s on 16 vCPUs (AMD EPYC).", "Together these used 17 vCPU-minutes."]}}